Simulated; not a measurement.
{"reaction": "[Bi(H₂O)₈]³⁺ + CH₂N₅⁻ ⇌ [Bi(CH₃N₅)(OH)(H₂O)₄]²⁺ + 3 H₂O", "what": "Binding of CH₂N₅⁻, to give Bi(III) with 1 × 5-aminotetrazolate, at a net charge of +2", "ligand": {"name": "5-aminotetrazolate", "as_a_neutral_molecule": "CH₃N₅", "SMILES_without_its_movable_protons,_and_with_its_donors_numbered": "Nc1[n-:1][n:2][n:3][n:4]1"}, "about": "An equilibrium in water at 25 °C and infinite dilution, of the sort that decides what wet etches, cleans and polishes dissolve and keep in solution. A complex here has one central atom, and is given in its lowest form found, with whatever number of bound waters that has. Ions and ligands are crossed to fill series, so many of these species would really precipitate, polymerise or react further, or form too slowly to be seen, and none of that is considered.", "series": ["Binding of CH₂N₅⁻, to give M(III) with 1 × 5-aminotetrazolate, at a net charge of +2", "Binding of L, with a charge of −1, to give Bi(III) with 1 × L, at a net charge of +2", "Binding of CH₂N₅⁻, to give Bi(III) with n × 5-aminotetrazolate, at a net charge of +3 − n"], "method": {"solvent": "There are two models of the water, both inside a continuum. The fuller one gives each solute 12 explicit outer waters, beyond any that are bound to its centre. The other has no outer waters. The continuum has no hydrogen bonds, and hydrates small or highly charged ions too weakly, so without outer waters a reaction that neutralises charge is often too favourable by many powers of ten.", "structures": "The learned potential OrbMol-v2, with a cheap continuum and corrections from DFT, searched the number of bound waters, the donors, the protons' places, the shape and the conformation. The lowest forms were then relaxed in B3LYP-D4 by PySCF, in C-PCM water with SMD's radii, with def2-SVP on H to F, def2-TZVP on heavier atoms (less the main groups' f functions), and diffuse functions on N, chalcogens and halogens. They were ranked by their free energy in ωB97M-V, the main method, less 8 kJ/mol for each bound water, which is our estimate of its gain from outer waters. The lowest was given outer waters, as were any close second and any likely form with one or two more bound waters, which may last only among outer ones. The lowest of those was then taken, by that method and the potential's vibrations, or by DFT's own where those were in doubt. It's used in every method. The model with no outer waters uses the form from which that cluster was begun, which needn't be its own lowest. Except under its clusters, a species is described below as it is with no outer waters.", "outer_waters": "The learned potential searched about 250 arrangements of the outer waters on that form, and B3LYP-D4 relaxed the whole of the likeliest cluster in which the solute keeps its protons and ligands. Its vibrations are from one-sided differences of DFT's forces, less the potential's estimate of their anharmonic error. A solute X has the chemical potential of X(H₂O)₁₂, less that of (H₂O)₁₂ at a twelfth of the liquid's concentration. One minimum so stands for the liquid's many arrangements. Bound waters may come off as it relaxes, which leaves more than 12 outer ones, and those further ones are subtracted at water's own chemical potential. The solute's conformation isn't searched again among the waters, so it may keep an inner hydrogen bond that they would really open. A free ligand, or an ion with only water's ligands, usually has the mean of two or three independent searches. Any CCSD(T) value with outer waters is ωB97M-V's, plus what CCSD(T) changes in the reaction without them, in which each proton is for this counted as H₃O⁺ less H₂O. There is none if a species has another form among the waters.", "free_energies": "All methods share the terms for nuclear motion: a rigid rotor with B3LYP-D4's unscaled harmonic vibrations, from differences of its forces, with Grimme's free-rotor entropy for modes under about 100 cm⁻¹. Small imaginary wavenumbers, which waters' nearly free turns often give, count as real. The terms include the spin's multiplicity and the symmetry number, which for a complex and its clusters is that of its donors on the nearest ideal polyhedron, halved if it's chiral and its ligand isn't. A linear complex has the whole molecule's, if that is larger. Other forms, conformers and orbital degeneracy aren't counted. Solutes are at 1 mol/L, and water is the pure liquid.", "energies": "Final energies are single points by PySCF, in the def2-TZVPD basis with density fitting, in SMD's continuum of water at 25 °C, with SMD18's radii for Br and I and at least 2 Å for each metal. Elements past Kr have def2's scalar-relativistic core potentials, and there is no other relativity, no spin–orbit coupling and no counterpoise correction. The second continuum is C-PCM, with 1.2 times the van der Waals radii (1.32 Å for H, and at least 2.4 Å for metals) and no surface tensions. The values in a vacuum are on the same structures. There most ions with two or more negative charges don't bind their last electrons, which only the basis holds in. CCSD(T) is a composite estimate of its basis limit in a vacuum, with ωB97M-V's solvation energy added: Hartree–Fock in quadruple zeta, MP2's correlation extrapolated from triple and quadruple zeta (both by PySCF), and Psi4's DLPNO-CCSD(T) less its local MP2 in triple zeta, with its normal cut-offs, but for a tight one on pairs and looser ones on triples. The bases are jun-cc-pV(n+d)Z for H, B to F and Al to Cl, cc-pwCVnZ for the d block, and aug-cc-pwCVnZ less its highest diffuse shell for the heavier p block, with core potentials from Cu on. The d block's outer cores and the heavier p block's d shells are correlated, and other cores are frozen. On 14 small reactions of ours, the local approximation was 0.014 eV (0.6% of their mean size) from canonical CCSD(T) on average, and at most 0.04 eV (3%), and bound every complex a little too weakly.", "water": "With outer waters, a water molecule's chemical potential is the step from (H₂O)₁₂ to (H₂O)₁₃, by the means of about 16 searches of each. Without them, it's that of one molecule in the continuum, at 55.34 mol/L.", "properties": "Charges, spins and Wiberg's bond orders are of ωB97M-V's orbitals in SMD, in intrinsic atomic orbitals that are built on the free atoms' Hartree–Fock orbitals. The frontier levels are that calculation's too, where the lowest empty one is often a diffuse state, and the dipole is about the centre of mass.", "tests": "Of 464 species that were searched again with twice the starts, 13 came out over 14 kJ/mol lower with outer waters, which is 2.5 powers of ten in a constant, and 13 as much higher. The largest fall was 25 kJ/mol. Of 925 searches of outer waters on ions that had several, 1 ended over 25 kJ/mol above their middle one, or the lower of two. Such a stray is left out, but wouldn't be noticed in a complex with a ligand, which nearly always has only one. In 189 reactions with no outer waters, ωB97M-V/def2-QZVPPD was 2.9 kJ/mol from the main method on average (4.2% of their free energies' mean size). In 189 reactions with no outer waters, ωB97M-V by Psi4 was 0.9 kJ/mol from the main method on average (1.3% of their free energies' mean size).", "runs": "The runs below include those on rival forms, whose warnings needn't apply to the forms that are used."}, "results": [{"model": "with 12 outer waters", "equation": "[Bi(H₂O)₈]³⁺ + CH₂N₅⁻ ⇌ [Bi(CH₃N₅)(OH)(H₂O)₄]²⁺ + 3 H₂O", "known_error": "Against 553 binding constants that were measured, or follow from measured constants, ωB97M-V's values with 12 outer waters were 2.5 powers of ten off on average (50% of their mean size), with a mean error of +1.8. The other methods' average misses were: PBE0-D3(BJ) 3.3, r²SCAN-D4 2.9, CCSD(T) 2.5 (on 131). Between like-charged cases that differ only in the ion or the ligand, the 2741 changes were off by 67% of their measured mean size, and 92% of the 1754 of a power of ten or more had the right sign. Within one oxidation state, the 2708 changes were off by 67% of their measured mean size, and 92% of the 1736 of a power of ten or more had the right sign. The check of ωB97M-V, whose marks were 2 powers of ten, 50% and 85%, was missed. For the 270 with a ligand that we class, like this one, as binding by one donor, the mean error was +0.3, with a standard deviation of 1.9. For the 51 with this case's charges, the mean error was +0.3, with a standard deviation of 2.1. For the 3 with this ion, the mean error was +3.4. Too few have this ligand to give an error for those.", "scatter": "Independent searches of one solute's outer waters scatter by about 6 kJ/mol, which here is a standard deviation of about 1.4 in the value.", "log₁₀ K of binding": {"ωB97M-V": 4.3, "PBE0-D3(BJ)": 4.6, "r²SCAN-D4": 3.4}, "agreement": "The 3 methods agree in sign, and span 1.2, or 28% of ωB97M-V's value. They share the structures and the model of the water, whose errors aren't in that spread."}, {"model": "with no outer waters", "equation": "[Bi(H₂O)₈]³⁺ + CH₂N₅⁻ ⇌ [Bi(CH₃N₅)(OH)(H₂O)₅]²⁺ + 2 H₂O", "known_error": "Against 553 binding constants that were measured, or follow from measured constants, ωB97M-V's values with no outer waters were 9.3 powers of ten off on average (185% of their mean size), with a mean error of +9.3. The other methods' average misses were: PBE0-D3(BJ) 10.0, r²SCAN-D4 10.1, LC-ωPBE-D3(BJ) 10.4, CCSD(T) 9.1 (on 188). Between like-charged cases that differ only in the ion or the ligand, the 2741 changes were off by 121% of their measured mean size, and 93% of the 1754 of a power of ten or more had the right sign. Within one oxidation state, the 2708 changes were off by 120% of their measured mean size, and 93% of the 1736 of a power of ten or more had the right sign. The check of ωB97M-V, whose marks were 2 powers of ten, 50% and 85%, was missed. For the 270 with a ligand that we class, like this one, as binding by one donor, the mean error was +6.9, with a standard deviation of 5.1. For the 51 with this case's charges, the mean error was +10.5, with a standard deviation of 5.4. For the 3 with this ion, the mean error was +9.9. Too few have this ligand to give an error for those.", "log₁₀ K of binding": {"ωB97M-V": 9.7, "PBE0-D3(BJ)": 11.6, "r²SCAN-D4": 10.3, "LC-ωPBE-D3(BJ)": 12.3, "CCSD(T)": 10.4}, "agreement": "The 5 methods agree in sign, and span 2.6, or 27% of ωB97M-V's value. They share the structures and the model of the water, whose errors aren't in that spread.", "in_another_continuum": {"ωB97M-V in C-PCM": 16.7}}], "free_energy's_parts_kJ_per_mol": {"ωB97M-V energy in a vacuum": -1265.2, "ωB97M-V SMD solvation": 1209.1, "B3LYP-D4 nuclear motion, with spin and symmetry": 0.7, "total with no outer waters": -55.3, "ωB97M-V change to the model with outer waters": 31.0, "total with 12 outer waters": -24.4}, "species": [{"species": "[Bi(H₂O)₈]³⁺", "spin": "singlet", "coordination_number": 8, "shape": "square antiprismatic", "bonds_to_the_centre": [{"donor": "H₂O", "B3LYP-D4_lengths_Å": [2.504, 2.509, 2.511, 2.514, 2.514, 2.516, 2.525, 2.53], "ωB97M-V_bond_orders": [0.24, 0.24, 0.23, 0.23, 0.23, 0.23, 0.23, 0.23]}], "ωB97M-V_charges_e": {"Bi": 1.86, "H₂O, on average": 0.14}, "most_positive_proton": {"on": "O", "ωB97M-V_charge_e": 0.435, "B3LYP-D4_bond_length_Å": 0.972}, "ωB97M-V_levels_eV": {"highest filled": -11.112, "lowest empty": 0.342}, "ωB97M-V_dipole_D": 4.78, "ωB97M-V_SMD_solvation_energy_kJ_per_mol": -1848.2, "CCSD_T1_diagnostic": 0.0111, "B3LYP-D4_zero_point_energy_kJ_per_mol": 506.8, "B3LYP-D4_symmetric_stretch_of_the_bonds_to_the_centre_cm⁻¹": 307, "symmetry_number": 8, "searched": {"relaxations by the learned potential": 264, "constitutions ranked by DFT": 14, "forms that DFT began to relax": 6}, "other_forms": [{"form": "[Bi(H₂O)₉]³⁺", "spin": "singlet", "shape": "tricapped trigonal prismatic", "donors": {"H₂O": 9}, "free_energy_above_it_with_no_outer_waters_kJ_per_mol": {"ωB97M-V": 1.1, "PBE0-D3(BJ)": 6.5, "r²SCAN-D4": 0.2, "LC-ωPBE-D3(BJ)": 7.2}}, {"form": "[Bi(H₂O)₇]³⁺", "spin": "singlet", "shape": "capped trigonal prismatic", "donors": {"H₂O": 7}, "free_energy_above_it_with_no_outer_waters_kJ_per_mol": {"ωB97M-V": 16.7, "PBE0-D3(BJ)": 12.4, "r²SCAN-D4": 18.5, "LC-ωPBE-D3(BJ)": 12.3}}], "forms_compared_with_outer_waters": {"about": "Each is from its own search, and as DFT left it. Their free energies are by ωB97M-V and the learned potential's vibrations, and are unsure by about 10 kJ/mol. ", "forms": [{"form": "[Bi(H₂O)₈]³⁺", "spin": "singlet", "shape": "square antiprismatic", "donors": {"H₂O": 8}, "free_energy_kJ_per_mol": 0}, {"form": "[Bi(H₂O)₈]³⁺", "spin": "singlet", "shape": "dodecahedral", "donors": {"H₂O": 8}, "free_energy_kJ_per_mol": 7}]}, "its_clusters_with_outer_waters": [{"hydrogen_bonds_given_to_the_outer_waters": 15, "hydrogen_bonds_taken_from_them": 6, "ωB97M-V_charge_on_them_e": 0.73, "B3LYP-D4_bonds_to_the_centre_Å": {"H₂O": [2.469, 2.471, 2.498, 2.564, 2.564, 2.583, 2.588, 2.599]}, "ωB97M-V_chemical_potential_less_that_with_no_outer_waters_kJ_per_mol": -25.7}, {"hydrogen_bonds_given_to_the_outer_waters": 16, "hydrogen_bonds_taken_from_them": 6, "ωB97M-V_charge_on_them_e": 0.73, "B3LYP-D4_bonds_to_the_centre_Å": {"H₂O": [2.464, 2.497, 2.508, 2.54, 2.566, 2.571, 2.582, 2.61]}, "ωB97M-V_chemical_potential_less_that_with_no_outer_waters_kJ_per_mol": -30.3}]}, {"species": "CH₂N₅⁻", "spin": "singlet", "most_positive_proton": {"on": "N", "ωB97M-V_charge_e": 0.323, "B3LYP-D4_bond_length_Å": 1.018}, "ωB97M-V_most_negative_donor's_charge_e": -0.46, "ωB97M-V_levels_eV": {"highest filled": -8.246, "lowest empty": 1.527}, "ωB97M-V_dipole_D": 6.86, "ωB97M-V_SMD_solvation_energy_kJ_per_mol": -283.6, "CCSD_T1_diagnostic": 0.0136, "B3LYP-D4_zero_point_energy_kJ_per_mol": 131.9, "symmetry_number": 1, "searched": {"relaxations by the learned potential": 176, "constitutions ranked by DFT": 1, "forms that DFT began to relax": 3}, "its_clusters_with_outer_waters": [{"hydrogen_bonds_given_to_the_outer_waters": 1, "hydrogen_bonds_taken_from_them": 5, "ωB97M-V_charge_on_them_e": -0.41, "ωB97M-V_chemical_potential_less_that_with_no_outer_waters_kJ_per_mol": 4.0}, {"hydrogen_bonds_given_to_the_outer_waters": 1, "hydrogen_bonds_taken_from_them": 6, "ωB97M-V_charge_on_them_e": -0.39, "ωB97M-V_chemical_potential_less_that_with_no_outer_waters_kJ_per_mol": 0.6}, {"hydrogen_bonds_given_to_the_outer_waters": 2, "hydrogen_bonds_taken_from_them": 6, "ωB97M-V_charge_on_them_e": -0.38, "ωB97M-V_chemical_potential_less_that_with_no_outer_waters_kJ_per_mol": 3.7}]}, {"species": "[Bi(CH₃N₅)(OH)(H₂O)₅]²⁺", "spin": "singlet", "coordination_number": 7, "shape": "distorted pentagonal bipyramidal", "bonds_to_the_centre": [{"donor": "ring N (like atom 1) of CH₃N₅", "B3LYP-D4_lengths_Å": [2.477], "ωB97M-V_bond_orders": [0.34]}, {"donor": "OH", "B3LYP-D4_lengths_Å": [2.149], "ωB97M-V_bond_orders": [0.66]}, {"donor": "H₂O", "B3LYP-D4_lengths_Å": [2.504, 2.542, 2.581, 2.595, 2.811], "ωB97M-V_bond_orders": [0.24, 0.22, 0.2, 0.19, 0.11]}], "ωB97M-V_charges_e": {"Bi": 1.76, "CH₃N₅": 0.22, "OH": -0.52, "H₂O, on average": 0.11}, "the_ligands'_movable_protons_are_on": {"ring N (like atom 1)": 1}, "most_positive_proton": {"on": "O", "ωB97M-V_charge_e": 0.433, "B3LYP-D4_bond_length_Å": 0.973}, "ωB97M-V_levels_eV": {"highest filled": -9.687, "lowest empty": 0.496}, "ωB97M-V_dipole_D": 6.86, "ωB97M-V_SMD_solvation_energy_kJ_per_mol": -861.0, "CCSD_T1_diagnostic": 0.0133, "B3LYP-D4_zero_point_energy_kJ_per_mol": 521.6, "symmetry_number": 1, "searched": {"relaxations by the learned potential": 660, "constitutions ranked by DFT": 96, "forms that DFT began to relax": 16}, "other_forms": [{"form": "[Bi(CH₃N₅)(OH)(H₂O)₄]²⁺", "spin": "singlet", "shape": "pentagonal pyramidal", "donors": {"ring N (like atom 1) of CH₃N₅": 1, "OH": 1, "H₂O": 4}, "the_ligands'_movable_protons_are_on": {"ring N (like atom 1)": 1}, "free_energy_above_it_with_no_outer_waters_kJ_per_mol": {"ωB97M-V": -1.0, "PBE0-D3(BJ)": -1.3, "r²SCAN-D4": -0.4, "LC-ωPBE-D3(BJ)": -2.6}}, {"form": "[Bi(CH₃N₅)(OH)(H₂O)₃]²⁺", "spin": "singlet", "shape": "square pyramidal", "donors": {"ring N (like atom 1) of CH₃N₅": 1, "H₂O": 3, "OH": 1}, "the_ligands'_movable_protons_are_on": {"ring N (like atom 1)": 1}, "free_energy_above_it_with_no_outer_waters_kJ_per_mol": {"ωB97M-V": -7.7, "PBE0-D3(BJ)": -8.4, "r²SCAN-D4": -2.2, "LC-ωPBE-D3(BJ)": -14.6}}], "B3LYP-D4_harmonic_wavenumbers_cm⁻¹": "78i 30 31 47 51 59 80 83 98 106 113 120 127 143 150 154 158 169 182 199 211 221 227 238 267 294 316 328 352 364 413 440 445 468 491 496 508 572 588 626 630 654 663 752 769 835 1051 1072 1091 1126 1199 1347 1464 1485 1549 1561 1568 1580 1581 1585 1699 3321 3563 3576 3637 3733 3738 3741 3746 3776 3807 3812 3817 3820 3824", "B3LYP-D4_atoms_Å": "Bi 0.000 0.000 0.000; N -3.725 -0.571 -0.811; C -3.452 -0.437 0.482; N -2.236 -0.265 1.031; N -2.412 -0.148 2.365; N -3.645 -0.238 2.673; N -4.322 -0.419 1.517; H -2.918 -0.705 -1.436; H -4.667 -0.802 -1.112; O -1.078 -0.889 -1.632; O -1.272 2.176 -0.334; O 1.249 1.359 -1.824; O -0.012 -2.350 0.866; O 2.054 -1.304 -0.862; O 0.361 0.055 2.787; H -5.337 -0.523 1.508; H -0.616 -0.714 -2.469; H -0.759 2.846 -0.816; H -2.087 2.058 -0.852; H 1.804 0.791 -2.384; H 0.646 1.808 -2.439; H -0.069 -2.360 1.837; H -0.788 -2.848 0.557; H 2.085 -2.156 -0.395; H 2.893 -0.864 -0.647; H 0.697 0.925 3.055; H -0.587 0.059 3.037", "forms_compared_with_outer_waters": {"about": "Each is from its own search, and as DFT left it. Their free energies are by ωB97M-V and the learned potential's vibrations, and are unsure by about 10 kJ/mol. ", "forms": [{"form": "[Bi(CH₃N₅)(OH)(H₂O)₄]²⁺", "spin": "singlet", "shape": "pentagonal pyramidal", "donors": {"ring N (like atom 1) of CH₃N₅": 1, "OH": 1, "H₂O": 4}, "the_ligands'_movable_protons_are_on": {"ring N (like atom 1)": 1}, "free_energy_kJ_per_mol": 0}, {"form": "[Bi(CH₃N₅)(OH)(H₂O)₅]²⁺", "spin": "singlet", "shape": "pentagonal bipyramidal", "donors": {"ring N (like atom 1) of CH₃N₅": 1, "OH": 1, "H₂O": 5}, "the_ligands'_movable_protons_are_on": {"ring N (like atom 1)": 1}, "free_energy_kJ_per_mol": 24}, {"form": "[Bi(CH₃N₅)(OH)(H₂O)₃]²⁺", "spin": "singlet", "shape": "square pyramidal", "donors": {"ring N (like atom 1) of CH₃N₅": 1, "H₂O": 3, "OH": 1}, "the_ligands'_movable_protons_are_on": {"ring N (like atom 1)": 1}, "free_energy_kJ_per_mol": 25}]}, "its_clusters_with_outer_waters": [{"its_form_in_this_cluster": {"form": "[Bi(CH₃N₅)(OH)(H₂O)₄]²⁺", "spin": "singlet", "shape": "pentagonal pyramidal", "donors": {"ring N (like atom 1) of CH₃N₅": 1, "OH": 1, "H₂O": 4}, "the_ligands'_movable_protons_are_on": {"ring N (like atom 1)": 1}}, "hydrogen_bonds_given_to_the_outer_waters": 9, "hydrogen_bonds_taken_from_them": 6, "ωB97M-V_charge_on_them_e": 0.4, "B3LYP-D4_bonds_to_the_centre_Å": {"ring N (like atom 1) of CH₃N₅": [2.487], "OH": [2.138], "H₂O": [2.459, 2.505, 2.569, 2.625]}, "ωB97M-V_chemical_potential_less_that_with_no_outer_waters_kJ_per_mol": -12.4}], "the_first_cluster's_B3LYP-D4_atoms_Å": "Bi 0.000 0.000 0.000; N -3.784 0.371 -0.795; C -3.456 0.496 0.505; N -2.215 0.515 1.007; N -2.328 0.745 2.329; N -3.557 0.869 2.662; N -4.287 0.718 1.541; H -3.042 -0.047 -1.376; H -4.745 0.120 -1.014; O -1.272 -0.620 -1.602; O -0.410 2.452 -0.307; O 1.625 0.708 -1.859; O -0.769 -2.038 1.141; O 1.755 -1.831 -0.674; O 0.308 0.731 3.490; H -5.339 0.778 1.555; H -0.769 -0.630 -2.448; H 0.209 2.870 -0.957; H -1.325 2.732 -0.575; H 1.333 0.246 -2.680; H 1.626 1.679 -2.038; H -0.109 -2.251 1.849; H -0.876 -2.785 0.516; H 2.310 -1.951 0.144; H 2.331 -1.329 -1.274; H 0.786 1.396 2.947; H -0.629 0.793 3.200; O 1.013 -1.880 3.137; H 0.779 -0.932 3.316; H 0.986 -2.351 4.004; O -2.890 3.224 -1.091; H -2.869 3.678 -1.948; H -3.370 2.390 -1.259; O 2.879 4.589 0.142; H 2.533 3.994 0.845; H 3.840 4.464 0.157; O 0.769 -3.465 -2.736; H -0.128 -3.590 -2.356; H 1.259 -3.086 -1.976; O 1.632 2.639 1.790; H 0.856 2.733 1.207; H 2.210 1.968 1.345; O 0.503 -0.919 -3.747; H 0.625 -1.880 -3.537; H 0.368 -0.857 -4.704; O -1.559 -3.297 -1.210; H -2.461 -3.634 -1.315; H -1.604 -2.323 -1.398; O 3.171 -1.731 1.593; H 2.451 -1.843 2.273; H 3.905 -2.305 1.860; O 3.352 0.878 0.575; H 3.052 0.754 -0.343; H 3.343 -0.025 0.965; O 0.978 -3.271 5.519; H 0.082 -3.528 5.790; H 1.314 -2.748 6.264; O 1.546 3.425 -1.916; H 2.107 3.906 -1.252; H 1.392 4.036 -2.651; O -7.014 0.857 1.504; H -7.449 0.243 2.118; H -7.362 1.731 1.742"}], "run_times": ["a search by a learned potential (OrbMol-v2, with a cheap continuum), with single points by B3LYP-D4 in C-PCM water in PySCF, 3 runs (3 to 28 atoms): 18 to 416 s each on 8 vCPUs (AMD EPYC).", "relaxation of the likeliest forms by B3LYP-D4 in C-PCM water, in PySCF, 3 runs (24 to 28 atoms): 774 to 1,235 s each on 8 vCPUs (AMD EPYC).", "a search by a learned potential (OrbMol-v2, with a cheap continuum), with single points and forces by B3LYP-D4 in C-PCM water in PySCF (28 atoms): 463 s on 8 vCPUs (AMD EPYC).", "relaxation of the likeliest forms by B3LYP-D4 in C-PCM water, in PySCF, 2 runs (3 to 8 atoms): 17 to 67 s each on 4 vCPUs (AMD EPYC).", "vibrations by B3LYP-D4 in C-PCM water, in PySCF, 2 runs (3 to 8 atoms): 5 to 66 s each on 4 vCPUs (AMD EPYC).", "def2-TZVPD single points in PySCF, in four functionals in SMD water, and in ωB97M-V also in C-PCM and a vacuum, 11 runs (3 to 28 atoms): 11 to 1,007 s each on 4 vCPUs (AMD EPYC, Intel Xeon).", "vibrations by B3LYP-D4 in C-PCM water, in PySCF, 6 runs (21 to 28 atoms): 353 to 1,433 s each on 16 vCPUs (AMD EPYC, Intel Xeon).", "a search of outer waters by a learned potential (OrbMol-v2, with a cheap continuum), 10 runs (44 to 66 atoms): 732 to 1,553 s each on 32 vCPUs (AMD EPYC, Intel Xeon).", "relaxation with outer waters by B3LYP-D4 in C-PCM water, in PySCF, 8 runs (44 to 64 atoms): 413 to 1,197 s each on 16 vCPUs (AMD EPYC, Intel Xeon).", "def2-TZVPD single points in PySCF, in three functionals in SMD water, 7 runs (57 to 66 atoms): 787 to 1,404 s each on 32 vCPUs (AMD EPYC, Intel Xeon).", "vibrations with outer waters by B3LYP-D4 in C-PCM water, in PySCF, 13 runs (44 to 63 atoms): 1,327 to 3,314 s each on 32 vCPUs (AMD EPYC, Intel Xeon).", "def2-TZVPD single points in PySCF, in three functionals in SMD water, 3 runs (44 atoms): 691 to 751 s each on 16 vCPUs (Intel Xeon).", "a search by a learned potential (OrbMol-v2, with a cheap continuum), with single points by B3LYP-D4 in C-PCM water in PySCF (27 atoms): 765 s on 16 vCPUs (AMD EPYC).", "a search by a learned potential (OrbMol-v2, with a cheap continuum), with single points and forces by B3LYP-D4 in C-PCM water in PySCF, 2 runs (27 to 30 atoms): 622 to 887 s each on 16 vCPUs (AMD EPYC, Intel Xeon).", "relaxation of the likeliest forms by B3LYP-D4 in C-PCM water, in PySCF (30 atoms): 1,135 s on 16 vCPUs (AMD EPYC).", "def2-TZVPD single points in PySCF, in four functionals in SMD water, and in ωB97M-V also in C-PCM and a vacuum, 3 runs (27 to 30 atoms): 636 to 915 s each on 8 vCPUs (Intel Xeon).", "a search for forms with more bound waters by a learned potential (OrbMol-v2, with a cheap continuum), with single points by B3LYP-D4 in C-PCM water in PySCF (30 atoms): 156 s on 8 vCPUs (AMD EPYC).", "relaxation with outer waters by B3LYP-D4 in C-PCM water, in PySCF, 2 runs (63 to 66 atoms): 1,102 to 1,585 s each on 32 vCPUs (AMD EPYC)."]}